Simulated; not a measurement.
{"formula": "Ba2AmS6", "space_group": "P4_2/nmc", "property": "relaxed structure and formation energy", "method": {"name": "r²SCAN+rVV10", "program": "dft", "known_error": "On compounds of Pa to Cm in our tests, with or without rVV10, it missed over 50 measured formation enthalpies by 0.07 to 0.08 eV per atom and 147 volumes by 2.2% on average."}, "notes": ["DFT took every step of the relaxation. No distortion of lower symmetry was looked for, except any that an order of spins or orbitals brings, so the crystal may be unstable against one.", "The values with spin–orbit coupling rest on a further run, with no atom moved and the spins started along c. All the others leave it out. With Pa to Cm we haven't tested the coupling's effect on the formation energy against measurement, and it can differ much between functionals and between programs.", "The hull is built from a list of measured and predicted phases of these elements, in the same method. Most of those were relaxed by a learned potential and then loosely by DFT, which in a few left the potential's cell as it was.", "In our tests the cohesive energies of Th to Cm missed by up to 1 eV per atom.", "The density takes Am's mass number as 243.", "A label such as S1 counts that element's sites, in the structure's order.", "Our list of phases has no other structure of this formula, so none was compared.", "Nearly all the compounds of Am from which the hull is built are copies of like elements' compounds, so a missing competing phase is likelier than usual.", "A partly filled 5f shell has several states in r²SCAN, and a calculation can end in one that is up to 0.1 eV per atom above the lowest, with another gap and another ranking of the magnetic orders. In our tests against measurement, r²SCAN bound trivalent americium too weakly, by about 0.8 eV for each Am atom, and tetravalent by 0.4. So it can make americium divalent where it really isn't.", "The moments on americium are the spins alone, without the orbital moment. In trivalent americium, the usual kind, the orbital moment cancels the spin, so americium may really have no moment.", "Americium has no stable isotope, so this crystal is radioactive.", "Its two gaps alone don't show whether spin–orbit coupling has inverted the bands.", "r²SCAN+rVV10 can choose the wrong magnetic order, or give one to a crystal that really has none."], "structure": {"origin_choice": 2, "cell": {"a": 5.423, "c": 15.794}, "sites": [["Ba", "4c", 0.75, 0.25, 0.1183], ["Am", "2a", 0.75, 0.25, 0.75], ["S", "4d", 0.25, 0.25, 0.2311], ["S", "8g", 0.25, 0.5594, 0.4184]], "relaxed_in": "r²SCAN+rVV10", "before_relaxation": {"source": "a guess, made by putting other elements into another crystal's structure, with its cell estimated from like compounds, by learned potentials and a fit to DFT's volumes", "space_group": "P4_2/nmc", "origin_choice": 2, "cell": {"a": 5.47, "c": 15.979}, "sites": [["Ba", "4c", 0.75, 0.25, 0.1155], ["Am", "2a", 0.75, 0.25, 0.75], ["S", "4d", 0.25, 0.25, 0.2285], ["S", "8g", 0.25, 0.5606, 0.4162]]}}, "values": {"formation_energy_eV_per_atom": -1.691, "energy_above_hull_meV_per_atom": 23, "cohesive_energy_eV_per_atom": 4.53, "band_gap_eV": 0.19, "gap_is_direct": false, "least_direct_gap_eV": 0.21, "density_g_per_cm3": 5.08, "volume_Å3_per_atom": 25.81, "magnetic_order": "ferromagnetic", "kind_of_order_is_decided_in_this_method": true, "net_moment_μB_per_formula_unit": 5.0, "formation_energy_with_spin_orbit_eV_per_atom": -1.713, "band_gap_with_spin_orbit_eV": 0.2, "dimensions_of_bonding": 3, "is_polar": false, "nearest_neighbours_Å": {"S–S": 2.07, "Am–S": 2.73, "Ba–S": 3.24}, "neighbours": {"Ba": "10 S (6 at 3.24, 2 at 3.32 and 2 at 3.61 Å)", "Am": "8 S (4 at 2.73 and 4 at 2.85 Å)", "S1": "2 Am at 2.73 Å (167° apart) and 4 Ba (2 at 3.24 and 2 at 3.61 Å)", "S2": "1 S at 2.07 Å, 1 Am at 2.85 Å and 3 Ba (2 at 3.24 and 1 at 3.32 Å)"}, "lowest_mixture_of_other_formulas": [{"formula": "BaS3", "space_group": "P-42_1m", "share_of_atoms": 0.593, "formation_energy_eV_per_atom": -1.321, "structure_is_from": "the Materials Project"}, {"formula": "Am3S4", "space_group": "I-43d", "share_of_atoms": 0.259, "formation_energy_eV_per_atom": -2.194, "structure_is_by_analogy": true}, {"formula": "BaS", "space_group": "Fm-3m", "share_of_atoms": 0.148, "formation_energy_eV_per_atom": -2.448, "structure_is_from": "the Materials Project"}], "energy_above_that_mixture_meV_per_atom": 23}, "notes_on_the_results": {"notes": ["Through its 10 S, Ba shares faces with 3 Ba and 4 Am, edges with 4 Ba and 1 Am, and corners with 6 Ba. Through its 8 S, Am shares faces with 8 Ba, edges with 2 Ba, and corners with 4 Am.", "The formation energy is relative to bcc Ba, double hcp Am (antiferromagnetic in r²SCAN+rVV10, unlike the real metal) and orthorhombic S₈.", "The relaxed crystal is itself among the listed phases, one built by analogy with a form of Ba₂US₆.", "The band gap is indirect, from a point near k = (0.38, 0, 0.33) to a point near k = (0.25, 0.21, 0). Both edges of the gap belong to the majority spin. The least direct gap within one spin lies at a point near k = (0.36, 0, 0.5). r²SCAN puts the filled 5f levels of americium too high and the empty ones too low, so the real gap may be much wider than r²SCAN's. Here k is in the reciprocal axes of the conventional cell."]}, "run_times": {"relaxation_and_ground_state": ["r²SCAN+rVV10 single point (18 atoms, 18 k-points, spin-polarised): 2.3 min on 4 vCPUs (Intel Xeon).", "r²SCAN+rVV10 single point, 13 runs (spin-polarised): from 27 s (18 atoms, 64 k-points, light settings) to 5.8 min (72 atoms, 32 k-points, light settings) on 16 vCPUs (Intel Xeon), summing to 18 min.", "r²SCAN+rVV10 relaxation (18 atoms, 36 k-points, spin-polarised, 5 steps): 95 s on 16 vCPUs (Intel Xeon).", "r²SCAN+rVV10 single point with band energies, 4 runs (18 atoms, spin-polarised): from 43 s (100 k-points, bands at 25 k-points) to 68 s (100 k-points, bands at 43 k-points) on 16 vCPUs (Intel Xeon), summing to 3.7 min.", "r²SCAN+rVV10+SOC single point with band energies, 2 runs (18 atoms, 32 k-points): 7.9 min (bands at 21 k-points) and 17 min (with a search for the band edges over many further k-points) on 16 vCPUs (Intel Xeon).", "Together these used 13 vCPU-hours."]}}